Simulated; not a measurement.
{"material": "amorphous Dy₀.₈Al₀.₂O₁.₅ on monolayer MoS₂", "family": "amorphous insulators on monolayer channels", "design": {"channel": "MoS2", "host": "Dy", "guest": "Al", "share": 0.2, "nitrogen": 0}, "what": "one periodic stack of partly crystallised Dy₀.₈Al₀.₂O₁.₅ and monolayer MoS₂, with two interfaces", "formula": "Al9Dy35Mo12H8O70S24", "method": "A stack is periodic, with one perfect trigonal prismatic sheet of 12 formula units between the two faces of a film of the insulator. The film was melted and quenched alone by the learned potential PET-MAD, with every mass set to 25 u, and four hydrogens on each face, which extra anions balance (two H₂O in an oxide). Restraints kept it within 21 Å, the anions apart, and each hydrogen on an anion near its face. That potential, with D3's dispersion, laid the sheet on the film and set the stack's height. Then r²SCAN+rVV10 relaxed its atoms for up to about eight steps at Γ, and r²SCAN at one other k-point lined up the sheet and the film's middle by the potentials at their atoms. The insulator's edges are medians over 6 cells of the glass alone, which PET-MAD quenched and r²SCAN relaxed. They are from PBE0 with 1/ε∞ of exact exchange, in one snapshot of PET-MAD's zero-point and 300 K vibrations. The sheet is cut from the 2H crystal, as r²SCAN+rVV10 relaxes that. Its edges are the free sheet's in HSE06, each moved as spin–orbit coupling moves r²SCAN's. The code is our DFT code, but for the crystal, the spin–orbit shifts and the glass's ε∞, which are VASP's.", "check_against_measurements": {"summary": "This method failed its check, against 20 barriers for holes by photoemission on MoS₂ and WS₂ of one or more layers. A change of insulator was 1.31 eV off (root mean square), where 0.5 was allowed and predicting no change gives 1.28. The values were 1.0 eV off, and the worst, one each of TiO₂ and ZnO, 2.5 eV. Three changes of channel on silica were 0.95 eV off, against 0.57. Six conduction edges by internal photoemission were from 0.4 eV too low to 1.4 eV too high. These figures are from before hydrogen was tethered to the anions in the melt. The channel's gap, which the barrier for electrons subtracts, is unchecked, as are the density, the permittivity and the bonds.", "properties": {}}, "known_limit": "Where our DFT code holds a lanthanide's 4f shell in the core, it uses pslibrary's PAW files with an added f projector. That projector was set by agreement with VASP, so a repeat in VASP isn't wholly independent.", "caveats": ["The barriers rest on the dipoles of the film's faces, which the potential and the assumed amount of hydrogen set, and the standard errors leave that out. The potential feels no long-range field, and nothing keeps a film unpolarised. So a stack's barriers are for the film's middle, between faces whose own can differ by 2 eV. An insulator that is grown on a sheet may meet it quite differently, and its screening of the sheet's gap isn't included.", "A stack has a gap if r²SCAN gives it over 0.3 eV at its one k-point. The others are averaged in, and the mean is unsound if they are the majority.", "The learned potential treated Dy as Y. DFT has Dy with its 4f shell in the core, so the edges leave out any 4f levels.", "By our own rule, a cell is partly crystallised if its cations' strongest Bragg peak is over half a perfect crystal's. Glassy ones have 0.15 to 0.4 of it, and some lie between.", "The hybrid's gaps of these glasses can miss those of real films by about 2 eV either way. Silica's is 9.9 eV against a measured 8.9 (Afanas'ev and Stesmans, 2000).", "The quick quench leaves defects in some films, such as molecules of water, or silicon with under four anions."], "this_stack": {"electron_barrier_ev": 3.38, "hole_barrier_ev": 0.267, "r2scan_gap_at_one_k_point_ev": 1.201}, "mean_of_all_stacks": {"electron_barrier_ev": 3.401, "hole_barrier_ev": 0.244, "percent_with_a_gap": 100.0}, "partly_crystallised": true, "strongest_bragg_peak_of_the_cations": 0.506, "closest_pair_across_without_hydrogen": {"atoms": "S–O", "angstrom": 2.67}, "hydrogens_on_no_anion": 0, "oxygens_with_two_or_more_hydrogens": 0, "quench_ps": 14.7, "structure_from_learned_potential": {"lattice_angstrom": [[11.0, 0.0, 0.0], [-5.5, 9.526, 0.0], [0.0, 0.0, 24.156]], "sites_fractional": [["Mo", 0.1518, 0.6385, 0.0614], ["S", 0.8186, 0.3052, 0.9961], ["S", 0.8173, 0.305, 0.1254], ["Mo", 0.3179, 0.9707, 0.0612], ["S", 0.9862, 0.6366, 0.9957], ["S", 0.9845, 0.6385, 0.1248], ["Mo", 0.1521, 0.1373, 0.0601], ["S", 0.8198, 0.8041, 0.9948], ["S", 0.818, 0.8046, 0.1217], ["Mo", 0.3203, 0.4725, 0.0611], ["S", 0.9875, 0.1416, 0.9951], ["S", 0.9825, 0.1353, 0.1233], ["Mo", 0.4857, 0.8051, 0.0598], ["S", 0.1498, 0.4699, 0.9985], ["S", 0.1521, 0.4704, 0.126], ["Mo", 0.4872, 0.3067, 0.0605], ["S", 0.1528, 0.9701, 0.9969], ["S", 0.1503, 0.971, 0.125], ["Mo", 0.6514, 0.637, 0.0591], ["S", 0.3201, 0.307, 0.9967], ["S", 0.3196, 0.3046, 0.1242], ["Mo", 0.8174, 0.9713, 0.0581], ["S", 0.4848, 0.6383, 0.9957], ["S", 0.4877, 0.6401, 0.1244], ["Mo", 0.6521, 0.1381, 0.0603], ["S", 0.3176, 0.8045, 0.9962], ["S", 0.3198, 0.805, 0.1252], ["Mo", 0.8182, 0.4716, 0.0604], ["S", 0.4842, 0.138, 0.9965], ["S", 0.4863, 0.1393, 0.1253], ["Mo", 0.9864, 0.804, 0.0597], ["S", 0.6527, 0.4707, 0.9955], ["S", 0.6527, 0.4739, 0.1245], ["Mo", 0.983, 0.3037, 0.0613], ["S", 0.6504, 0.9722, 0.9946], ["S", 0.6529, 0.9708, 0.1237], ["Al", 0.9443, 0.772, 0.6829], ["Al", 0.8332, 0.4096, 0.3111], ["O", 0.3077, 0.1034, 0.2628], ["Dy", 0.1617, 0.1249, 0.5493], ["O", 0.7132, 0.6011, 0.5161], ["O", 0.1282, 0.168, 0.2235], ["O", 0.1158, 0.7966, 0.6609], ["O", 0.265, 0.6831, 0.7878], ["O", 0.2717, 0.368, 0.5712], ["O", 0.6014, 0.7545, 0.2828], ["O", 0.9332, 0.0606, 0.5611], ["Dy", 0.1048, 0.7433, 0.5712], ["O", 0.7624, 0.6435, 0.3671], ["O", 0.521, 0.827, 0.8535], ["Dy", 0.3961, 0.7776, 0.4703], ["O", 0.2815, 0.5507, 0.4653], ["O", 0.2257, 0.4996, 0.3407], ["Dy", 0.9165, 0.376, 0.6418], ["O", 0.1577, 0.5168, 0.6355], ["O", 0.642, 0.3418, 0.5866], ["Dy", 0.5988, 0.3752, 0.6847], ["Dy", 0.8121, 0.457, 0.5186], ["O", 0.5228, 0.5059, 0.6401], ["Dy", 0.4202, 0.7071, 0.3371], ["O", 0.2678, 0.5392, 0.8849], ["O", 0.0131, 0.2835, 0.7057], ["Al", 0.2486, 0.103, 0.3322], ["O", 0.1517, 0.1302, 0.6443], ["O", 0.6857, 0.3969, 0.2768], ["O", 0.7405, 0.9404, 0.7171], ["O", 0.8774, 0.9283, 0.2419], ["Dy", 0.6198, 0.7095, 0.687], ["O", 0.83, 0.0407, 0.3358], ["Dy", 0.1615, 0.3412, 0.2761], ["O", 0.8785, 0.8475, 0.4464], ["Dy", 0.9254, 0.0597, 0.6608], ["Dy", 0.2557, 0.3734, 0.6683], ["O", 0.2039, 0.1621, 0.4567], ["Dy", 0.9792, 0.0812, 0.4146], ["Dy", 0.2573, 0.0382, 0.6978], ["O", 0.5389, 0.0212, 0.5646], ["O", 0.7883, 0.6181, 0.7073], ["O", 0.4173, 0.9825, 0.4401], ["O", 0.751, 0.3066, 0.7058], ["Dy", 0.8716, 0.2949, 0.7789], ["O", 0.6903, 0.0574, 0.2534], ["Dy", 0.645, 0.0643, 0.4073], ["Dy", 0.7445, 0.9306, 0.8062], ["O", 0.5531, 0.8098, 0.4096], ["O", 0.9184, 0.5233, 0.7978], ["O", 0.8565, 0.7817, 0.8538], ["O", 0.1782, 0.1114, 0.8953], ["O", 0.4527, 0.9465, 0.3283], ["Dy", 0.5063, 0.4395, 0.5546], ["Dy", 0.2865, 0.3772, 0.413], ["Dy", 0.5298, 0.1498, 0.2834], ["O", 0.7839, 0.1375, 0.6308], ["Al", 0.3945, 0.2788, 0.7853], ["O", 0.9385, 0.3485, 0.548], ["Dy", 0.1698, 0.4795, 0.5454], ["O", 0.4726, 0.137, 0.6556], ["Dy", 0.7789, 0.127, 0.5375], ["O", 0.18, 0.832, 0.8548], ["O", 0.48, 0.5452, 0.3649], ["Dy", 0.7616, 0.5867, 0.7951], ["O", 0.9208, 0.5618, 0.5952], ["Al", 0.5116, 0.1598, 0.5849], ["O", 0.3131, 0.0917, 0.7934], ["Dy", 0.0991, 0.6007, 0.8506], ["O", 0.0231, 0.9038, 0.7367], ["O", 0.4973, 0.8188, 0.6521], ["Dy", 0.6384, 0.6584, 0.4324], ["O", 0.6279, 0.6959, 0.7803], ["Al", 0.8189, 0.1729, 0.2992], ["O", 0.4791, 0.4163, 0.4619], ["O", 0.3813, 0.9242, 0.7269], ["Dy", 0.4054, 0.5943, 0.806], ["O", 0.7952, 0.0579, 0.4564], ["O", 0.2543, 0.7384, 0.3932], ["O", 0.9649, 0.086, 0.826], ["Dy", 0.6126, 0.0529, 0.6962], ["O", 0.1681, 0.2033, 0.343], ["Dy", 0.1264, 0.2772, 0.8711], ["O", 0.3662, 0.2785, 0.7134], ["Dy", 0.2791, 0.7033, 0.6945], ["O", 0.0614, 0.8958, 0.543], ["O", 0.0011, 0.3671, 0.852], ["O", 0.9457, 0.3411, 0.2801], ["O", 0.0114, 0.6153, 0.474], ["Al", 0.3199, 0.9172, 0.3771], ["Al", 0.4904, 0.8448, 0.5818], ["Dy", 0.9724, 0.7354, 0.4029], ["O", 0.8478, 0.8248, 0.6372], ["O", 0.7271, 0.2322, 0.3421], ["Dy", 0.0809, 0.9558, 0.8265], ["O", 0.3094, 0.7401, 0.5574], ["O", 0.3925, 0.4446, 0.2528], ["O", 0.1664, 0.9317, 0.3634], ["Dy", 0.8359, 0.8311, 0.5417], ["O", 0.6668, 0.0842, 0.789], ["O", 0.5785, 0.3839, 0.7843], ["O", 0.3134, 0.3618, 0.8182], ["Dy", 0.3843, 0.9237, 0.814], ["Dy", 0.6136, 0.5568, 0.2987], ["Al", 0.7351, 0.9253, 0.2753], ["O", 0.9441, 0.5439, 0.3539], ["O", 0.3901, 0.1816, 0.5455], ["O", 0.3776, 0.5757, 0.7164], ["Dy", 0.4423, 0.1978, 0.4548], ["O", 0.0551, 0.3054, 0.4273], ["O", 0.5913, 0.8069, 0.5358], ["Dy", 0.088, 0.5099, 0.4054], ["O", 0.4192, 0.1704, 0.3609], ["O", 0.6666, 0.2387, 0.4727], ["H", 0.2467, 0.1239, 0.2378], ["H", 0.3966, 0.4158, 0.2155], ["H", 0.8602, 0.8758, 0.2081], ["H", 0.0406, 0.0784, 0.228], ["H", 0.2673, 0.1278, 0.9084], ["H", 0.3201, 0.5758, 0.9187], ["H", 0.8466, 0.7768, 0.8936], ["H", 0.5201, 0.8219, 0.8933]]}, "structure_after_r2scan": {"lattice_angstrom": [[11.0, 0.0, 0.0], [-5.5, 9.526, 0.0], [0.0, 0.0, 24.156]], "sites_fractional": [["Mo", 0.1476, 0.5861, 0.0635], ["S", 0.8138, 0.2524, 0.999], ["S", 0.8133, 0.2534, 0.1288], ["Mo", 0.3136, 0.9203, 0.0643], ["S", 0.9822, 0.5864, 0.998], ["S", 0.9812, 0.587, 0.1278], ["Mo", 0.1469, 0.0868, 0.0636], ["S", 0.8145, 0.7524, 0.9979], ["S", 0.8141, 0.7527, 0.1264], ["Mo", 0.3148, 0.4204, 0.0645], ["S", 0.9811, 0.0879, 0.9982], ["S", 0.9779, 0.0838, 0.127], ["Mo", 0.4809, 0.7535, 0.0633], ["S", 0.1462, 0.4165, 0.9999], ["S", 0.1469, 0.4192, 0.1292], ["Mo", 0.4822, 0.2542, 0.064], ["S", 0.1489, 0.9215, 0.9988], ["S", 0.1461, 0.92, 0.1285], ["Mo", 0.6471, 0.5855, 0.0627], ["S", 0.3163, 0.2554, 0.0004], ["S", 0.3144, 0.2528, 0.1285], ["Mo", 0.8133, 0.9199, 0.0618], ["S", 0.4798, 0.586, 0.9987], ["S", 0.483, 0.5884, 0.1281], ["Mo", 0.6477, 0.0865, 0.0639], ["S", 0.3136, 0.7544, 0.9992], ["S", 0.3143, 0.7529, 0.1285], ["Mo", 0.8147, 0.42, 0.0632], ["S", 0.4805, 0.0865, 0.9995], ["S", 0.4816, 0.0871, 0.1291], ["Mo", 0.9823, 0.7537, 0.0627], ["S", 0.6476, 0.4188, 0.9984], ["S", 0.6488, 0.4213, 0.1282], ["Mo", 0.9793, 0.2517, 0.0643], ["S", 0.646, 0.9204, 0.9981], ["S", 0.6484, 0.9193, 0.1279], ["Al", 0.946, 0.7871, 0.6807], ["Al", 0.8328, 0.4244, 0.3113], ["O", 0.3076, 0.1186, 0.2616], ["Dy", 0.1632, 0.1426, 0.5484], ["O", 0.7157, 0.6173, 0.5155], ["O", 0.1227, 0.1858, 0.2209], ["O", 0.1184, 0.8143, 0.6586], ["O", 0.272, 0.7016, 0.7854], ["O", 0.2737, 0.3854, 0.5696], ["O", 0.6025, 0.768, 0.2817], ["O", 0.9354, 0.0785, 0.5603], ["Dy", 0.1069, 0.7601, 0.5693], ["O", 0.7621, 0.6599, 0.3677], ["O", 0.5238, 0.8413, 0.8514], ["Dy", 0.3962, 0.7949, 0.4701], ["O", 0.2814, 0.5683, 0.4642], ["O", 0.2285, 0.5192, 0.3402], ["Dy", 0.9176, 0.3916, 0.6411], ["O", 0.1597, 0.5294, 0.6354], ["O", 0.6447, 0.3584, 0.5858], ["Dy", 0.5982, 0.389, 0.6831], ["Dy", 0.814, 0.4745, 0.5179], ["O", 0.5187, 0.518, 0.6394], ["Dy", 0.4231, 0.7271, 0.3372], ["O", 0.2672, 0.5544, 0.8846], ["O", 0.0081, 0.2968, 0.7061], ["Al", 0.2503, 0.1205, 0.3317], ["O", 0.1545, 0.1481, 0.6433], ["O", 0.685, 0.4114, 0.2768], ["O", 0.7434, 0.9572, 0.715], ["O", 0.8776, 0.9349, 0.24], ["Dy", 0.6234, 0.7255, 0.6854], ["O", 0.8366, 0.0568, 0.3331], ["Dy", 0.161, 0.3579, 0.2782], ["O", 0.8802, 0.8644, 0.446], ["Dy", 0.9272, 0.0777, 0.6587], ["Dy", 0.2644, 0.3917, 0.6656], ["O", 0.2064, 0.1806, 0.4554], ["Dy", 0.9814, 0.0978, 0.4135], ["Dy", 0.2588, 0.0535, 0.6967], ["O", 0.5417, 0.0373, 0.5626], ["O", 0.7869, 0.6322, 0.704], ["O", 0.4169, 0.9999, 0.4394], ["O", 0.7492, 0.3189, 0.7046], ["Dy", 0.8719, 0.3084, 0.7766], ["O", 0.6943, 0.07, 0.2511], ["Dy", 0.6444, 0.0823, 0.408], ["Dy", 0.7466, 0.9462, 0.8033], ["O", 0.5545, 0.829, 0.4098], ["O", 0.9236, 0.5387, 0.7929], ["O", 0.8612, 0.7929, 0.8524], ["O", 0.1647, 0.1166, 0.8984], ["O", 0.4546, 0.9644, 0.3282], ["Dy", 0.5089, 0.4546, 0.5534], ["Dy", 0.2879, 0.3967, 0.4131], ["Dy", 0.5306, 0.1669, 0.2842], ["O", 0.7858, 0.155, 0.6291], ["Al", 0.3971, 0.2942, 0.7843], ["O", 0.9405, 0.3663, 0.5471], ["Dy", 0.1713, 0.4971, 0.5452], ["O", 0.4728, 0.1518, 0.6536], ["Dy", 0.7823, 0.146, 0.5363], ["O", 0.1846, 0.8466, 0.8544], ["O", 0.4806, 0.5655, 0.3657], ["Dy", 0.7665, 0.6033, 0.7918], ["O", 0.9241, 0.5784, 0.5945], ["Al", 0.514, 0.1761, 0.5831], ["O", 0.3138, 0.1069, 0.7933], ["Dy", 0.1037, 0.6167, 0.8455], ["O", 0.0223, 0.9127, 0.7366], ["O", 0.5012, 0.8359, 0.6509], ["Dy", 0.6394, 0.6774, 0.4333], ["O", 0.6318, 0.7128, 0.7783], ["Al", 0.8195, 0.1869, 0.2977], ["O", 0.4815, 0.4348, 0.4608], ["O", 0.3826, 0.9409, 0.725], ["Dy", 0.4097, 0.6094, 0.8043], ["O", 0.798, 0.0753, 0.455], ["O", 0.2563, 0.7551, 0.3927], ["O", 0.9675, 0.0996, 0.8237], ["Dy", 0.6149, 0.0696, 0.6944], ["O", 0.1693, 0.2202, 0.342], ["Dy", 0.1257, 0.2894, 0.8669], ["O", 0.3693, 0.2927, 0.7127], ["Dy", 0.2844, 0.7201, 0.692], ["O", 0.0634, 0.9137, 0.5422], ["O", 0.0004, 0.3808, 0.8513], ["O", 0.9456, 0.3572, 0.2796], ["O", 0.0135, 0.6341, 0.4737], ["Al", 0.3201, 0.9325, 0.3766], ["Al", 0.494, 0.8614, 0.5805], ["Dy", 0.9731, 0.7525, 0.4028], ["O", 0.8505, 0.8423, 0.6359], ["O", 0.7269, 0.2449, 0.3409], ["Dy", 0.0831, 0.9679, 0.8251], ["O", 0.3116, 0.7553, 0.558], ["O", 0.39, 0.4492, 0.2544], ["O", 0.1684, 0.9491, 0.3626], ["Dy", 0.8382, 0.8486, 0.5405], ["O", 0.6656, 0.0955, 0.7872], ["O", 0.5808, 0.4026, 0.7836], ["O", 0.3147, 0.3764, 0.817], ["Dy", 0.3895, 0.94, 0.8117], ["Dy", 0.6117, 0.5708, 0.3007], ["Al", 0.7384, 0.9384, 0.2742], ["O", 0.9424, 0.5589, 0.3542], ["O", 0.393, 0.2004, 0.5441], ["O", 0.3823, 0.5929, 0.7154], ["Dy", 0.4426, 0.2159, 0.4535], ["O", 0.0559, 0.3224, 0.4247], ["O", 0.5925, 0.821, 0.5342], ["Dy", 0.089, 0.5278, 0.405], ["O", 0.4222, 0.1915, 0.3593], ["O", 0.6669, 0.2546, 0.4721], ["H", 0.2476, 0.1379, 0.2365], ["H", 0.3898, 0.3942, 0.2232], ["H", 0.8568, 0.8623, 0.2134], ["H", 0.0388, 0.0938, 0.2266], ["H", 0.2536, 0.1281, 0.9096], ["H", 0.3229, 0.6025, 0.9165], ["H", 0.8516, 0.7857, 0.8921], ["H", 0.5252, 0.8396, 0.8913]]}, "definitions": "The barrier for holes is the channel's valence edge less the insulator's, and that for electrons is the insulator's conduction edge less the channel's. By our own rule, the glass's valence edge passes over one filled level for every 20 anions, which in oxides usually puts it 0.2 to 0.7 eV under the highest, and with nitrogen can put it further. Its conduction edge passes over up to as many empty levels that are spread over fewer than ten atoms.", "run_times": ["r²SCAN and HSE06 on the channel in our DFT code, 2 runs (3 to 12 atoms): 8 to 30 s each on 16 vCPUs (AMD EPYC, Intel Xeon).", "melt, quench and vibrations of the glass with PET-MAD, 6 runs (100 atoms): 2,158 to 2,478 s each on 4 vCPUs (AMD EPYC).", "r²SCAN relaxation of the glass in our DFT code, 6 runs (100 atoms): 211 to 619 s each on 16 vCPUs (AMD EPYC).", "levels of the glass in our DFT code, once with HSE06 and twice with dielectric-dependent PBE0, 6 runs (100 atoms): 226 to 355 s each on 16 vCPUs (AMD EPYC, Intel Xeon).", "melt and quench of the film with PET-MAD, 16 runs (122 atoms): 1,691 to 2,180 s each on 4 vCPUs (AMD EPYC).", "relaxation of the sheet on the film with PET-MAD and D3, 16 runs (158 atoms): 403 to 738 s each on 4 vCPUs (AMD EPYC).", "r²SCAN+rVV10 relaxation of the stack in our DFT code, 15 runs (158 atoms): 76 to 154 s each on 16 vCPUs (AMD EPYC, Intel Xeon).", "r²SCAN+rVV10 relaxation of the stack in our DFT code, with no result as it stopped with an error, 2 runs: 87 to 173 s each on 16 vCPUs (AMD EPYC)."]}